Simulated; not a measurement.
{"formula": "La3Ga2", "space_group": "P4/mbm", "property": "relaxed structure and formation energy", "method": {"name": "r²SCAN", "program": "dft", "known_error": "On alloys and other crystals with few anions or none in our tests, it missed measured formation enthalpies by 0.05 eV per atom and volumes by 1.5% on average. Its competing phases and elements may have used any of our builds. Put on one zero, their energies agreed within 0.13 meV per atom in nine of ten, but about one magnetic run in fifty ended in another state."}, "notes": ["A learned potential took the relaxation's first steps, and DFT finished it. No distortion of lower symmetry was looked for, except any that an order of spins or orbitals brings, so the crystal may be unstable against one.", "The hull is built from a list of measured and predicted phases of these elements, in the same method. Most of those were relaxed by a learned potential and then loosely by DFT, which in a few left the potential's cell as it was.", "The states at the Fermi level are averaged over about 0.1 eV.", "A label such as La1 counts that element's sites, in the structure's order.", "The formation energy is relative to double hcp La and α-Ga."], "caution": "Some of these results are doubtful; see the notes after them.", "structure": {"cell": {"a": 7.966, "c": 4.71}, "sites": [["La", "2a", 0, 0, 0], ["La", "4h", 0.1729, 0.6729, 0.5], ["Ga", "4g", 0.3856, 0.8856, 0]], "relaxed_in": "r²SCAN", "before_relaxation": {"source": "a calculated one from the Alexandria database", "space_group": "P4/mbm", "cell": {"a": 7.983, "c": 4.673}, "sites": [["La", "2a", 0, 0, 0], ["La", "4h", 0.1723, 0.6723, 0.5], ["Ga", "4g", 0.3835, 0.8835, 0]]}}, "values": {"formation_energy_eV_per_atom": -0.559, "energy_above_hull_meV_per_atom": 25, "cohesive_energy_eV_per_atom": 4.05, "band_gap_eV": 0.0, "states_at_fermi_level_per_eV_per_atom": 0.93, "unenhanced_sommerfeld_coefficient_mJ_per_K2_per_mol_of_atoms": 2.2, "density_g_per_cm3": 6.18, "volume_Å3_per_atom": 29.89, "magnetic_order": "none", "dimensions_of_bonding": 3, "is_polar": false, "nearest_neighbours_Å": {"Ga–Ga": 2.58, "La–Ga": 3.2}, "neighbours": {"La1": "4 Ga at 3.20 Å and 8 La at 3.77 Å [cuboctahedron]", "La2": "6 Ga (4 at 3.32 and 2 at 3.36 Å) and 5 La (4 at 3.77 and 1 at 3.89 Å)", "Ga": "1 Ga at 2.58 Å and 8 La (2 at 3.20, 4 at 3.32 and 2 at 3.36 Å)"}, "lowest_mixture_of_other_formulas": [{"formula": "La5Ga3", "space_group": "P4/ncc", "share_of_atoms": 0.8, "formation_energy_eV_per_atom": -0.557, "structure_is_from": "the Materials Project"}, {"formula": "LaGa", "space_group": "Cmcm", "share_of_atoms": 0.2, "formation_energy_eV_per_atom": -0.69, "structure_is_from": "the Materials Project"}], "energy_above_that_mixture_meV_per_atom": 25}, "notes_on_the_results": {"notes": ["Another structure of this formula, one built by analogy with a form of Eu₃Ga₂, in space group C2/c, lies 24 meV per atom below the crystal. That structure has a formation energy of −0.583 eV per atom and 28.2 Å³ per atom, and is listed with 10 atoms in its primitive cell. On its own mesh of k-points, that structure's gap is zero in r²SCAN.", "No lower state came from starting with parallel or opposed spins. The first, coarse run had moments, which died in the relaxation."]}, "run_times": {"relaxation_and_ground_state": ["The learned potential PET-MAD, first guess at the structure, which DFT may not use (10 atoms): 20 s on 4 vCPUs (AMD EPYC).", "r²SCAN single point, 7 runs (10 atoms): from 19 s (45 k-points, spin-polarised) to 43 s (128 k-points, spin-polarised, light settings) on 4 vCPUs (Intel Xeon), summing to 3.7 min.", "r²SCAN single point, 4 runs (spin-polarised, light settings): from 14 s (20 atoms, 64 k-points) to 81 s (10 atoms, 128 k-points) on 16 vCPUs, summing to 2.6 min.", "r²SCAN relaxation, 3 runs (10 atoms): from 8 s (300 k-points, 3 steps) to 48 s (160 k-points, spin-polarised, 5 steps) on 16 vCPUs, summing to 69 s.", "r²SCAN single point with band energies (10 atoms, 160 k-points, bands at 98 k-points): 9 s on 16 vCPUs (AMD EPYC).", "Together these used 79 vCPU-minutes."]}}